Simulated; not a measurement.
{"formula": "PrAgPb", "space_group": "P6_3mc", "property": "optical response and colour of a metal", "method": {"name": "r²SCAN", "program": "our DFT code", "known_error": "In our tests on 21 metals, its reflectance near 633 nm missed the measured one by 4 percentage points in the median, but by 19 to 28 in copper, TiN and AuAl₂, and in an earlier test by 38 in VN."}, "notes": ["The spectrum is that of independent particles, without local fields or spin–orbit coupling. The free electrons' damping isn't calculated, but taken as 0.1 eV. The transitions between bands are smeared by 0.1 eV, and their lifetimes, which would smooth peaks and dips, are left out.", "A reflectance is a flat surface's at normal incidence, and the colour is that of its mirror reflection in daylight. They and ε are means over polarisations. The film is free-standing and has that mean ε, and the sunlight is AM1.5G. The sphere is far smaller than the wavelength, and a value for a range is a mean over photon energy. The dip is the lowest clear local minimum from 390 to 750 nm, and its place is only rough.", "r²SCAN puts the filled d bands of Ag too high, so any transitions from them begin too low, in a true metal by some tenths of an eV. The 4f electrons of Pr are held in the core, so every transition from or to them is missing.", "The lowest plasmon is taken as the first energy at which ε₁ rises through zero with an ε₂ under 2, or under 5 if that zero is sharp. The strongest peak of energy loss can lie far higher. Over 8 eV ε₁ often grazes zero, so the plasmon can be many eV wide, and another zero could have counted. Its energy hasn't been tested against measurement.", "The remaining notes are on the crystal's structure and ground state.", "Pr is calculated as trivalent, with its 4f electrons held in the core, so their moment and levels are left out. Its PAW file is pslibrary's, regenerated with an added f projector that was set by agreement with VASP.", "The ground state's values with spin–orbit coupling are our DFT code's without it, plus the changes that VASP finds in r²SCAN, since our DFT code can't add it with our PAW files that hold 4f electrons in the core."], "caution": "The crystal's structure or ground state is in some doubt; see the notes after the results.", "values": {"unscreened_plasma_energy_of_free_electrons_eV": 1.58, "least_unscreened_plasma_energy_over_polarisations_eV": 1.11, "polarisation_of_plasmon_and_onset": "across c", "lowest_plasmon_eV": 10.84, "interband_onset_eV": null, "reflectance_percent": {"450 nm": 48, "550 nm": 54, "633 nm": 56, "650 nm": 57}, "permittivity_at_633_nm": {"ε1": 2.7, "ε2": 27}, "dip_in_reflectance": {"wavelength_nm": 460, "reflectance_percent": 47}, "interband_ε2": {"0.5 eV": 4.3, "0.75 eV": 17, "1 eV": 23, "1.25 eV": 19, "1.5 eV": 23, "2 eV": 26, "3 eV": 17, "5 eV": 6.3}, "colour_CIELAB": {"L*": 78, "a*": 1, "b*": 5, "C*": 5}, "sunlight_absorbed_by_an_opaque_piece_percent": 47, "daylight_through_a_10_nm_film_percent": 21, "width_of_hyperbolic_range_eV": 0.0, "absorption_of_a_small_sphere_in_water_um2_per_um3": {"400 to 700 nm": 12, "700 to 1350 nm": 2.9}, "mean_interband_ε2_from_800_to_2500_nm": 19}, "structure": {"cell": {"a": 4.874, "c": 7.8}, "sites": [["Pr", "2a", 0, 0, 0], ["Ag", "2b", "1/3", "2/3", 0.1923], ["Pb", "2b", "1/3", "2/3", 0.7813]], "relaxed_in": "r²SCAN", "starting_structure": "a calculated one from the Materials Project"}, "ground_state": {"method": "r²SCAN", "program": "our DFT code", "energy_above_hull_meV_per_atom": 0, "magnetic_order_without_4f_moments": "none"}, "notes_on_the_results": {"notes": ["The free electrons' plasma energy is 1.58 eV (1.8 across c and 1.1 along c). The plasmon is given for light polarised across c, where the crystal conducts best. That polarisation's ε₁ first rises through zero at 0.32 eV, but with an ε₂ of 14 that is too damped to count as a plasmon. The lowest zero that is sharp, or has little loss, is the plasmon at 10.84 eV. By axis, the lowest plasmons are: none under 8 eV (a zero at 0.32 eV is too damped) across c and 6.63 eV (a zero at 0.18 eV is too damped) along c.", "Up to 8 eV, the mean ε₂ of the transitions between bands has local peaks of 26 at 0.9 eV and 37 at 1.7 eV. For light polarised across c, the ε₂ of the transitions between bands is already over 1 at 0.3 eV, the lowest energy that is looked at, so no onset is given. A clear window, in which it stays under 1 just above the plasmon, is looked for only where the plasmon lies under 5 eV.", "At 633 nm, by axis, ε is 4.5 + 20i across c and −0.75 + 41i along c. Depending on the polarisation, it reflects 51% across c and 65% along c, a contrast of 14 points.", "The absorption of a small sphere of it in water has no strong, clear peak between 0.5 and 5 eV, but rises to 77 μm² per μm³ by 5 eV. The sphere's plasmon needs ε₁ near −3.5 and a small ε₂.", "From 1.95 eV to 2.66 eV, ε₁ is negative for one polarisation and positive for another, and that is the widest of several such stretches. But to count as hyperbolic it has to be larger in size than ε₂ in both, and no such range is 0.05 eV wide. Within that stretch it comes nearest at 2.40 eV, where ε is 4.7 + 17i across c and −6.1 + 17i along c.", "The remaining notes are on the crystal's structure and ground state.", "Learned potentials relaxed some other structures of this formula and put them higher, and DFT didn't calculate them, so one may still be lower."]}, "run_times": {"this_property": ["Our DFT code, r²SCAN single point with independent-particle optics (6 atoms, 486 k-points, 55 empty bands): 15 min on 4 vCPUs (AMD EPYC)."]}}